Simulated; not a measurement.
{"formula": "RbIrTe2", "space_group": "R-3m", "property": "Mössbauer parameters", "of": {"nucleus": "193Ir"}, "method": {"name": "r²SCAN+rVV10", "program": "dft", "known_error": "These runs use's own PAW data, which differ from the ground state's."}, "notes": ["Spin–orbit coupling is left out, which can move the gradients at and beside Ir and Te. In our tests it moved some heavy elements' by next to nothing, and Bi's in Bi₂Se₃ by over half.", "The remaining notes are on the crystal's structure and ground state.", "Without spin–orbit coupling, a narrow gap in r²SCAN+rVV10 of a compound of Sb, Te, Hg or Tl can be too wide as well as too narrow.", "With spin–orbit coupling a gap in r²SCAN+rVV10 is usually too narrow, so it needn't be nearer the real one than the gap without."], "structure": {"cell": {"a": 4.116, "c": 23.638}, "sites": [["Rb", "3a", 0, 0, 0], ["Ir", "3b", 0, 0, 0.5], ["Te", "6c", 0, 0, 0.2206]], "relaxed_in": "r²SCAN+rVV10", "starting_structure": "a calculated one from the Alexandria database"}, "values": {"sites": {"Ir": {"isomer_shift_mm_per_s": -0.86, "quadrupole_splitting_mm_per_s": 1.58, "Vzz_1e21_V_per_m2": 10.2, "asymmetry": 0, "Vzz_axis": "along c"}}}, "ground_state": {"method": "r²SCAN+rVV10", "program": "dft", "energy_above_hull_meV_per_atom": 57, "magnetic_order": "none"}, "notes_on_the_results": {"notes": ["The parameters are for atoms at rest. Velocities are for the γ ray of 73 keV. The splitting has the sign of eQVzz, for the ground level's tabulated quadrupole moment Q of +751 mb (Stone, IAEA, INDC(NDS)-0833, 2021).", "By Löwdin's projections in the DFT code, Ir's d orbitals hold 8.13 electrons, and dxy + dx²−y² − (dxz + dyz)/2 − dz² is −0.09, with z along the axis of Vzz. These counts move charge from anions to cations, so they compare only between sites with like neighbours, and to about 0.03 electron. A positive imbalance makes Vzz more positive, but uneven p orbitals, which aren't counted, often outweigh it.", "The isomer shift is against Ir metal, from the density at the nucleus by a straight line that is fitted to the measured shifts of 7 sites. So few sites make the known error itself unsure, and five of them are complex ions, which we calculated in salts of our own choice."]}, "run_times": {"this_property": ["r²SCAN+rVV10 single point with electric field gradients (4 atoms, 392 k-points): 8 s on 4 vCPUs (Intel Xeon).", "r²SCAN+rVV10 single point (4 atoms, 392 k-points): 17 s on 4 vCPUs (Intel Xeon).", "Together these used 1.7 vCPU-minutes."]}}